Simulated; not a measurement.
{"formula": "CdAu2Br4", "space_group": "I-42m", "property": "spin–orbit splittings at the band edges", "method": {"name": "r²SCAN with spin–orbit coupling", "program": "dft", "known_error": "In our tests on 11 semiconductors with no atom heavier than tellurium, r²SCAN's split-off energies were typically 5% under the measured ones (in Carrier and Wei, arXiv:cond-mat/0403409), while its gaps are usually too narrow, and its spin splittings have had only one test against measurement (Sakano et al., arXiv:1205.3005)."}, "notes": ["The bands, and so the gap, were made self-consistent with spin–orbit coupling, with no atom moved.", "Coordinates of k are in the reciprocal axes of the conventional cell.", "The remaining notes are on the crystal's structure and ground state.", "With spin–orbit coupling a gap in r²SCAN+rVV10 is usually too narrow, so it needn't be nearer the real one than the gap without."], "caution": "Some of these results are doubtful; see the notes after them.", "structure": {"cell": {"a": 6.032, "c": 11.344}, "sites": [["Au", "4d", 0, 0.5, 0.25], ["Cd", "2a", 0, 0, 0], ["Br", "8i", 0.2703, 0.2703, 0.1111]], "relaxed_in": "r²SCAN+rVV10", "starting_structure": "a guess, made by putting other elements into a structure that a learned potential had relaxed, and scaling its cell"}, "values": {"r²SCAN_gap_without_the_coupling_eV": 0.86, "r²SCAN_gap_with_the_coupling_eV": 0.7, "valence_top_at": "near k = (0.02, 0, 0.02)", "conduction_bottom_at": "Γ", "valence_spin_splitting_meV": 9, "valence_spin_splitting_coefficient_α_eV_Å": 0.21, "conduction_spin_splitting_meV": 0, "conduction_spin_splitting_coefficient_α_eV_Å": 0.1}, "ground_state": {"method": "r²SCAN+rVV10", "program": "dft", "energy_above_hull_meV_per_atom": 232, "magnetic_order": "none"}, "notes_on_the_results": {"notes": ["r²SCAN's gap with the coupling, 0.70 eV, is well under HSE06's with spin–orbit coupling, 1.55, which can make the spin splittings many times too large.", "Without the coupling, neither edge is a threefold level that lies clear of the other bands, so no split-off energy is given.", "Spins at the valence edge: the band's two branches lie 9.4 meV apart. The edge lies 0.025 Å⁻¹ from Γ, where time reversal makes them meet, and 1.3 meV higher than the band there. Near Γ they part by 2αk, with a linear coefficient α of 0.21 eV Å across [0 0 1] and next to nothing along it. The two branches carry next to no spin.", "Spins at the conduction edge: the band's two branches lie within 1 meV of each other. Near Γ they part by 2αk, with a linear coefficient α of 0.10 eV Å across [0 0 1] and next to nothing along it. The spins turn the opposite way to k as k goes round the point, in Dresselhaus's pattern. Their component along any one axis makes up at most 50% of their squared length, with each direction of k weighted by its splitting squared. Rashba's pattern makes up 0% of the spins' squared length, with the same weights.", "The remaining notes are on the crystal's structure and ground state.", "In our tests on compounds of Rh, Ir, Pd, Pt or Au with oxygen or a halogen, so narrow a gap in r²SCAN+rVV10 was typically 45 to 65% narrower than HSE06's, which may itself be too wide."]}, "run_times": {"this_property": ["r²SCAN single point, 2 runs (7 atoms): 10 s (75 k-points) and 17 s (200 k-points) on 4 vCPUs (Intel Xeon).", "r²SCAN single point with band energies, 2 runs (7 atoms, 5×5×5 k-mesh): 12 s (bands at 3 k-points) and 30 s (bands at 70 k-points) on 4 vCPUs (Intel Xeon).", "r²SCAN+SOC single point with band energies (7 atoms, 75 k-points, with a search for the band edges over many further k-points): 24 s on 16 vCPUs (Intel Xeon).", "Together these used 11 vCPU-minutes."]}}